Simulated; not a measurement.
{"material": "amorphous SiO₂/largely crystalline HfO₂ with an oxide layer of 75% Ac and 25% Ga", "family": "dipole layers between amorphous silica and largely crystalline hafnia", "design": {"dopant": "Ac", "codopant": "Ga", "share": 25}, "added_cations_1e14_per_cm2": {"Ac": 5.44, "Ga": 1.81}, "method": "Learned potentials made this structure. NEP89 quenched the two films, and PET-MAD relaxed them, and then, with every mass set to 25 u, melted the middle of the stack at 5000 K, held it at 3200 K for 4.5 ps, cooled it to 1400 K in 9 ps and then to 100 K, and relaxed it. r²SCAN at 500 eV (PAW, Γ point, dipole correction) then relaxed it for up to 12 steps, towards 0.12 eV/Å. Atoms tagged 0 stayed where the potentials put them, and those tagged 2 moved as one body. The undoped stacks' and crystalline oxides' values were calculated beforehand in the DFT code, with the same PAW files. A threshold shift is the vacuum step of a blank, which is the same stack with a layer of HfO₂, less this stack's.", "check_against_measurements": "This method missed its check: for six elements, differences between mean shifts were 0.32 V off, where 0.25 was allowed and predicting no change gives 0.44. That supports a large change's direction, and not its size. The other quantities are unchecked. No measured shift was compared for Ac. No measured shift was compared for Ga.", "limits": "There is no silicon channel, gate metal or fixed charge, and the layer was put at the interface by hand. The potentials have no explicit long-range electrostatics. PET-MAD's energies favour large dipoles more than r²SCAN's do, so it probably exaggerates differences between layers. The slab's free faces can set its gap. The melt's height is fixed by an assumed volume for each oxide, which the added thickness mostly repeats.", "note": "This is one small glass. Its step scatters from glass to glass by 0.6 to 1.2 V, depending on the layer, so only the mean of many is a prediction. A state's shares are as the DFT code divides it among the atoms, and another division would give other shares.", "zero_of_the_shifts": "The blank only adds HfO₂ to HfO₂, which should shift nothing, yet its vacuum step lies 0.26 ± 0.05 V from that of the stack with no layer, for an unknown cause. So the zero of these shifts is unsure by about that much, and those from the blank were mostly more negative than the measured ones.", "threshold_shift_of_all_cells_V": {"mean": -0.491, "standard_error": 0.072, "cells": 126, "mean_from_the_stack_with_no_layer": -0.238}, "r2SCAN": {"vacuum_step_hafnia_less_silica_eV": -2.432, "slab_gap_eV": 2.842, "highest_filled_state_shares": {"Si": 0.05, "O": 0.95, "Hf": 0.0, "Ac": 0.0, "Ga": 0.0}, "lowest_empty_state_shares": {"Si": 0.0, "O": 0.46, "Hf": 0.52, "Ac": 0.01, "Ga": 0.0}, "threshold_shift_V": 0.923, "largest_force_left_eV_per_angstrom": 0.365, "dopants": {"Ac": {"effective_coordination_number": 6.61, "oxygen_bond_angstrom": 2.59, "share_of_its_oxygens_on_Si": 0.49, "share_of_its_oxygens_on_Hf": 0.69}, "Ga": {"effective_coordination_number": 3.45, "oxygen_bond_angstrom": 1.805, "share_of_its_oxygens_on_Si": 0.86, "share_of_its_oxygens_on_Hf": 0.14}}, "Si_O_Si_bridges": 37, "oxygens_on_one_Si": 22, "O_O_bonds": 0}, "structure_from_the_learned_potentials": {"cell_angstrom": [10.5, 10.5, 30.0], "elements": "Si O O O O O O Si O Si O O Si O Si Si O O O O O O O Si O Si Si Si O Si O O Si O Si O O O Si Si O O O O O O Si Si O O O O O O Si Si O O O O O Si Si O O O O Si O Si O Si O Hf Hf O Hf Hf Hf O O Hf Hf O O Hf Hf O Hf O O O O O O O Hf O Hf Hf O O O Hf O O O O O O Hf O O Hf O O O Hf O O O Hf O O O Hf O Hf O O O O O O O Hf Hf O Hf Hf O O O O Ac Ga O O Ac O Ga O Ac Ac O Ac O O O Ac O O O O", "tags": "00010101010100010110011010101001110000010110100111100011001011001011111012222121222122121121212221111221221122111111122222211221112121211221211111111111111111111111", "positions_angstrom": [[4.192, 7.309, 6.441], [10.113, 2.678, 7.117], [5.676, 0.878, 5.319], [3.91, 4.786, 12.422], [7.445, 2.252, 6.825], [5.351, 8.472, 13.653], [2.158, 2.069, 6.596], [8.044, 9.386, 14.958], [2.629, 6.923, 6.214], [1.703, 5.759, 16.515], [1.363, 6.406, 8.542], [2.137, 5.304, 10.732], [7.486, 5.762, 8.776], [6.693, 7.176, 8.663], [5.198, 10.013, 6.138], [8.357, 0.32, 9.948], [8.448, 8.192, 6.575], [7.668, 5.159, 10.253], [8.324, 10.045, 13.484], [10.499, 6.681, 6.174], [5.989, 3.708, 5.452], [3.857, 3.4, 10.126], [1.378, 7.837, 10.878], [3.377, 1.341, 7.392], [0.302, 9.231, 12.937], [1.363, 6.176, 6.914], [9.755, 10.439, 12.671], [5.959, 2.256, 6.202], [6.07, 5.499, 14.261], [1.162, 3.162, 7.278], [6.44, 9.789, 7.16], [8.965, 4.328, 12.467], [1.065, 6.416, 10.148], [9.433, 10.484, 11.081], [8.837, 1.728, 7.422], [5.156, 6.067, 6.082], [8.263, 9.516, 8.978], [6.666, 4.734, 7.822], [5.213, 7.354, 9.28], [0.054, 3.253, 16.609], [4.788, 8.552, 5.535], [4.396, 0.042, 12.072], [4.674, 5.989, 10.055], [4.737, 2.256, 7.302], [6.946, 0.674, 10.682], [1.644, 3.34, 8.833], [6.424, 5.077, 6.228], [4.056, 1.71, 14.805], [5.246, 1.93, 19.183], [2.585, 5.38, 15.211], [0.316, 4.879, 16.612], [8.926, 6.031, 8.092], [8.643, 1.626, 9.03], [3.774, 10.405, 6.808], [4.111, 9.452, 13.226], [8.67, 5.607, 11.481], [4.245, 7.67, 8.039], [7.83, 5.786, 5.727], [5.196, 8.507, 10.363], [1.404, 4.589, 6.591], [7.826, 7.775, 14.955], [1.317, 7.968, 12.547], [8.938, 6.659, 6.582], [8.978, 0.225, 6.81], [9.983, 1.455, 13.169], [2.813, 1.052, 8.889], [10.101, 5.908, 10.687], [2.509, 2.433, 9.871], [1.754, 2.32, 11.262], [3.737, 4.886, 10.795], [7.906, 6.821, 12.234], [8.029, 9.513, 7.368], [8.4, 1.594, 20.008], [9.616, 1.454, 24.254], [4.368, 9.287, 23.153], [0.869, 7.848, 24.677], [6.117, 1.452, 24.254], [9.512, 3.36, 20.005], [9.616, 6.703, 24.253], [2.609, 2.978, 19.271], [2.618, 8.171, 22.86], [7.866, 9.29, 23.156], [2.617, 6.7, 24.25], [4.306, 6.121, 19.995], [0.864, 5.408, 24.62], [0.867, 4.037, 23.151], [6.301, 8.749, 20.289], [7.862, 5.41, 24.626], [1.348, 1.267, 18.345], [9.397, 7.736, 18.089], [7.868, 2.602, 24.68], [6.268, 9.684, 18.621], [6.117, 2.923, 22.865], [9.368, 9.733, 15.895], [7.868, 7.852, 24.681], [4.366, 7.848, 24.679], [7.866, 4.04, 23.154], [3.564, 8.087, 18.435], [3.753, 1.889, 20.384], [5.34, 3.004, 17.441], [8.094, 9.301, 20.971], [2.617, 2.92, 22.859], [4.365, 2.599, 24.679], [2.502, 5.03, 20.206], [7.862, 0.161, 24.629], [9.605, 0.201, 22.669], [2.497, 5.468, 17.978], [1.691, 6.884, 20.203], [0.869, 2.599, 24.678], [2.612, 0.196, 22.668], [4.493, 6.152, 17.951], [4.427, 9.067, 21.024], [4.306, 3.878, 21.047], [4.305, 4.538, 14.39], [2.938, 2.766, 14.318], [2.794, 0.284, 19.592], [9.139, 5.041, 18.976], [0.868, 9.287, 23.152], [9.616, 8.175, 22.865], [6.112, 0.2, 22.669], [0.864, 0.158, 24.621], [4.367, 4.038, 23.152], [2.614, 5.446, 22.667], [7.812, 4.11, 21.034], [7.087, 2.759, 16.752], [6.117, 6.7, 24.253], [6.111, 5.449, 22.667], [2.673, 8.698, 20.122], [10.18, 10.362, 18.585], [0.759, 9.252, 20.96], [4.367, 0.157, 24.624], [0.483, 1.743, 20.291], [6.118, 8.173, 22.865], [1.403, 2.378, 16.657], [9.605, 5.45, 22.668], [6.102, 5.101, 20.544], [9.76, 0.228, 20.6], [9.617, 2.924, 22.865], [2.617, 1.451, 24.252], [0.226, 8.889, 17.077], [4.367, 5.406, 24.623], [4.273, 1.552, 16.452], [6.966, 6.883, 20.113], [0.689, 4.357, 20.908], [1.088, 3.941, 12.868], [6.688, 7.09, 13.581], [6.009, 4.742, 18.565], [0.967, 6.527, 13.119], [4.608, 9.449, 16.727], [4.624, 4.602, 16.501], [5.544, 10.148, 10.807], [2.778, 8.568, 13.066], [7.96, 0.749, 17.702], [7.933, 2.608, 13.79], [3.9, 0.083, 14.479], [8.0, 6.041, 17.038], [9.921, 2.662, 18.035], [5.825, 7.243, 17.051], [6.854, 10.195, 15.71], [9.725, 6.888, 20.416], [1.815, 10.109, 17.237], [1.26, 7.312, 16.478], [9.537, 3.1, 15.387], [5.37, 2.618, 14.344]]}, "structure_after_r2SCAN": {"cell_angstrom": [10.5, 10.5, 30.0], "elements": "Si O O O O O O Si O Si O O Si O Si Si O O O O O O O Si O Si Si Si O Si O O Si O Si O O O Si Si O O O O O O Si Si O O O O O O Si Si O O O O O Si Si O O O O Si O Si O Si O Hf Hf O Hf Hf Hf O O Hf Hf O O Hf Hf O Hf O O O O O O O Hf O Hf Hf O O O Hf O O O O O O Hf O O Hf O O O Hf O O O Hf O O O Hf O Hf O O O O O O O Hf Hf O Hf Hf O O O O Ac Ga O O Ac O Ga O Ac Ac O Ac O O O Ac O O O O", "tags": "00010101010100010110011010101001110000010110100111100011001011001011111012222121222122121121212221111221221122111111122222211221112121211221211111111111111111111111", "positions_angstrom": [[4.192, 7.309, 6.441], [10.113, 2.678, 7.117], [5.676, 0.878, 5.319], [4.075, 4.69, 12.302], [7.445, 2.252, 6.825], [5.598, 8.588, 13.725], [2.158, 2.069, 6.596], [8.496, 9.43, 14.798], [2.629, 6.923, 6.214], [2.212, 5.756, 16.458], [1.363, 6.406, 8.542], [2.221, 5.279, 10.714], [7.486, 5.762, 8.776], [6.693, 7.176, 8.663], [5.198, 10.013, 6.138], [8.511, 0.297, 9.944], [8.448, 8.192, 6.575], [7.724, 5.17, 10.248], [8.68, 10.061, 13.306], [10.499, 6.681, 6.174], [5.989, 3.708, 5.452], [3.918, 3.384, 9.992], [1.566, 7.815, 10.849], [3.377, 1.341, 7.392], [0.668, 9.356, 12.834], [1.363, 6.176, 6.914], [10.089, 10.495, 12.485], [5.959, 2.256, 6.202], [6.236, 5.593, 14.022], [1.162, 3.162, 7.278], [6.44, 9.789, 7.16], [9.023, 4.403, 12.472], [1.159, 6.406, 10.151], [9.756, 10.469, 10.894], [8.837, 1.728, 7.422], [5.156, 6.067, 6.082], [8.263, 9.516, 8.978], [6.666, 4.734, 7.822], [5.213, 7.354, 9.28], [0.508, 3.284, 16.427], [4.788, 8.552, 5.535], [4.606, 0.075, 12.062], [4.728, 5.968, 10.003], [4.737, 2.256, 7.302], [7.199, 0.576, 10.871], [1.644, 3.34, 8.833], [6.424, 5.077, 6.228], [4.152, 1.702, 14.837], [6.204, 1.876, 18.608], [2.962, 5.383, 15.083], [0.823, 4.901, 16.596], [8.926, 6.031, 8.092], [8.643, 1.626, 9.03], [3.774, 10.405, 6.808], [4.314, 9.485, 13.209], [8.761, 5.644, 11.445], [4.245, 7.67, 8.039], [7.83, 5.786, 5.727], [5.215, 8.509, 10.369], [1.404, 4.589, 6.591], [8.173, 7.842, 14.805], [1.555, 7.993, 12.507], [8.938, 6.659, 6.582], [8.978, 0.225, 6.81], [10.247, 1.513, 12.972], [2.813, 1.052, 8.889], [10.201, 5.918, 10.68], [2.549, 2.429, 9.84], [1.88, 2.301, 11.256], [3.808, 4.839, 10.709], [8.069, 6.952, 12.108], [8.029, 9.513, 7.368], [9.172, 1.531, 19.924], [10.432, 1.322, 24.01], [5.185, 9.155, 22.909], [1.686, 7.716, 24.434], [6.934, 1.32, 24.011], [10.246, 3.329, 19.748], [10.432, 6.571, 24.009], [3.529, 2.898, 18.95], [3.434, 8.039, 22.617], [8.682, 9.158, 22.912], [3.434, 6.568, 24.006], [5.065, 5.962, 19.806], [1.68, 5.276, 24.376], [1.684, 3.905, 22.908], [7.106, 8.646, 20.078], [8.678, 5.278, 24.382], [2.25, 1.159, 18.082], [10.032, 7.784, 17.915], [8.685, 2.47, 24.436], [6.963, 9.602, 18.458], [6.934, 2.791, 22.621], [9.863, 9.71, 15.683], [8.685, 7.72, 24.437], [5.183, 7.717, 24.435], [8.682, 3.908, 22.91], [4.215, 7.971, 18.239], [4.791, 1.834, 19.905], [5.92, 2.995, 16.878], [8.922, 9.19, 20.734], [3.434, 2.788, 22.615], [5.182, 2.467, 24.435], [3.243, 4.955, 19.996], [8.679, 0.029, 24.385], [10.422, 0.069, 22.425], [3.08, 5.424, 17.856], [2.476, 6.803, 20.1], [1.686, 2.467, 24.434], [3.429, 0.064, 22.424], [5.149, 6.094, 17.753], [5.232, 8.909, 20.81], [5.216, 3.68, 20.803], [4.561, 4.539, 14.207], [3.144, 2.756, 14.21], [3.734, 0.197, 19.315], [9.819, 5.083, 18.885], [1.684, 9.155, 22.908], [10.432, 8.043, 22.621], [6.929, 0.068, 22.425], [1.68, 0.026, 24.378], [5.184, 3.906, 22.908], [3.43, 5.314, 22.423], [8.563, 3.971, 20.821], [7.695, 2.747, 16.224], [6.934, 6.568, 24.01], [6.928, 5.317, 22.423], [3.46, 8.613, 19.93], [10.89, 10.396, 18.307], [1.572, 9.213, 20.711], [5.184, 0.026, 24.38], [1.282, 1.708, 19.896], [6.935, 8.041, 22.621], [1.83, 2.375, 16.589], [10.421, 5.318, 22.424], [6.909, 4.969, 20.212], [10.57, 0.195, 20.328], [10.433, 2.793, 22.621], [3.434, 1.319, 24.008], [0.79, 8.927, 16.834], [5.183, 5.275, 24.379], [4.404, 1.552, 16.483], [7.705, 6.778, 19.828], [1.481, 4.221, 20.667], [1.153, 3.922, 12.85], [6.924, 7.193, 13.509], [6.703, 4.632, 18.228], [1.106, 6.624, 13.165], [5.214, 9.42, 16.538], [5.084, 4.662, 16.291], [5.756, 10.092, 10.824], [3.06, 8.51, 13.01], [8.531, 0.825, 17.581], [8.194, 2.507, 13.762], [4.081, 0.092, 14.47], [8.67, 6.053, 16.872], [10.164, 2.788, 17.752], [6.455, 7.201, 16.897], [7.374, 10.352, 15.543], [10.497, 6.896, 20.205], [2.514, 9.979, 17.013], [1.836, 7.311, 16.413], [10.198, 3.246, 15.049], [5.56, 2.6, 14.549]]}, "run_times": ["melt and quench of 2 cells with the learned potential PET-MAD, 64 runs (164 atoms): 3,773 to 7,438 s each on 4 vCPUs (AMD EPYC).", "r²SCAN relaxation, 128 runs (164 atoms): 340 to 8,489 s each on 16 vCPUs (AMD EPYC, Intel Xeon).", "HSE06 single point, 4 runs (164 atoms): 819 to 1,460 s each on 16 vCPUs (AMD EPYC)."]}